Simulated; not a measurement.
{"step": "cyclo[CCHCH2CHCHCHCHCH]* → cyclo[CCCH2CHCHCHCHCH]* + H*", "face": "Cu(111)", "about": "Part of a network of reactions for the thermal atomic layer deposition of Cu on itself. The slab was cut from the crystal at rev-vdW-DF2's lattice (a = 3.608 Å), and is 6.2 Å thick, with its lowest 50% of atoms held. In rev-vdW-DF2's tests of this slab with Cl, CO and an adatom, a finer k-mesh than the energies' moved an energy of adsorption by up to 0.02 eV (1.4%), a wider cell (where the site was the same) by 0.03 eV (2.2%), and more held layers by 0.04 eV (3.0%), where the percentages are of those energies' mean size.", "method": "Plane-wave PAW DFT in our DFT code. rev-vdW-DF2 made the structures and vibrations, from starts that learned potentials proposed, and r²SCAN+rVV10, optB88-vdW and RPBE are single points on those structures. optB88-vdW is close kin to rev-vdW-DF2, so their agreement shows little, and RPBE has no dispersion, so it binds large fragments too weakly. A star marks what is adsorbed. Each fragment is alone in its cell on a clean face, where a film that grows is crowded and rough. Energies are electronic, with no zero-point energy unless they say so. The slab is Cu64, with its lowest 32 atoms held, in a cell of 0.90 nm² by 22.5 Å, with a dipole correction. Its k-mesh is 2×2 shifted for structures and 4×4 shifted for energies, which are extrapolated from a Gaussian smearing of 0.2 eV. Each energy had a search for lower electronic states. rev-vdW-DF2's also tested for a magnet, and the other methods have spin only where it found one. Wavenumbers are with the slab held still, so by the reduced mass the stretch of a bond to one of its atoms is too low, by up to about half where that atom is much the lighter. Reactants and products are each at their lowest found, and apart, from runs that aren't among those timed here. Atoms count as bonded within 1.22 times the sum of their covalent radii plus 0.1 Å, and hollows of different stacking aren't told apart.", "search": "The learned potential PET-MAD began 18 scans and 40 guesses with the bonds half made, and refined the lowest, which it also tried at 24 other places. Another learned potential climbed from 32 copies of the lowest tops. DFT tried 2 of the lowest paths, and a lower one may exist. Moves between sites and conformers are taken to be faster than the step. One calculator jumped between all these structures, which is the likely cause of any warning on its trajectory's energy.", "known_errors": ["Against 15 barriers of small molecules on Ru, Rh, Ir and NiAl, derived from measurements (three are those of functionals that match molecular beams, one of them RPBE), the mean absolute error was 0.41 eV (46% of the mean size) in rev-vdW-DF2, 0.50 (55%) in r²SCAN+rVV10, 0.35 (39%) in optB88-vdW and 0.16 (18%) in RPBE. On average rev-vdW-DF2 put the 7 from the gas 0.56 eV (77%) too low, the 5 splittings on the surface 0.29 eV (31%) too low and the 3 recombinations 0.28 eV (22%) too high. In rev-vdW-DF2, 29 differences between them of over 0.2 eV (0.87 on average) were 58% off, and 86% had the right sign. So rev-vdW-DF2 missed our pass mark (0.2 eV and 25%, with differences under 50% off and 85% right in sign). RPBE met it. Trends between faces are barely tested. No measured case had a halogen, a precursor or a large ligand, or was on Mo or a silicide.", "A random 162 steps were searched again on PET-MAD alone, about three times as hard and from another seed. In rev-vdW-DF2 its top was over 0.1 eV lower (about 14% of a typical barrier) in 24, and that much higher in 11. Only 10 of the lower ones were converged saddles that lead to the products, and those were at most 0.5 eV lower.", "As a test of the program alone, VASP made r²SCAN+rVV10 single points on the same structures for 1099 steps of smaller fragments without spin. Its barriers differed from our DFT code's by a mean 0.004 eV (0.6% of their mean size), and by at most 0.03."], "outcome": "The top is a saddle that was converged on DFT's forces, with a negative curvature along its mode. DFT relaxations from its two sides gave the structures before and after it. Those could stop at 0.05 eV/Å, so either may be a shelf and no true minimum.", "top_above_the_reactants_eV": {"rev-vdW-DF2": 1.1, "r²SCAN+rVV10": 1.11, "optB88-vdW": 1.15, "RPBE": 1.13, "range": "0.05 eV, 4% of their mean size (0.05 eV without RPBE)"}, "reaction_energy_eV": {"rev-vdW-DF2": 0.27, "r²SCAN+rVV10": 0.19, "optB88-vdW": 0.31, "RPBE": 0.27, "range": "0.12 eV, 46% of their mean size (0.12 eV without RPBE)", "signs": "agree"}, "rates": {"about": "By transition-state theory, at kT/h over the highest in free energy of the top and the two sides, with no tunnelling, diffusion or count of equivalent paths. Where two fragments meet, a constant is per site, and is to be multiplied by both coverages. The adsorbate's atoms vibrate harmonically on a rigid slab, with imaginary modes and those under 50 cm⁻¹ raised to that, which understates the entropy of what is loosely bound.", "°C": [200, 300, 400], "forward": {"rev-vdW-DF2_zero_point_change_to_the_top_eV": -0.18, "rev-vdW-DF2_prefactor_over_the_top_at_300_°C_per_s": "1.9e+13", "log10_rate_constant_per_s": {"rev-vdW-DF2": [3.4, 5.2, 6.5], "r²SCAN+rVV10": [3.3, 5.1, 6.4], "optB88-vdW": [2.8, 4.7, 6.1], "RPBE": [3.1, 5.0, 6.3], "range": [0.6, 0.5, 0.4], "range_without_RPBE": [0.6, 0.5, 0.4]}}, "backward": {"rev-vdW-DF2_zero_point_change_to_the_top_eV": -0.05, "rev-vdW-DF2_prefactor_over_the_top_at_300_°C_per_s": "1.5e+13", "log10_rate_constant_per_s": {"rev-vdW-DF2": [4.9, 6.4, 7.5], "r²SCAN+rVV10": [3.8, 5.5, 6.7], "optB88-vdW": [4.7, 6.3, 7.3], "RPBE": [4.5, 6.1, 7.2], "range": [1.1, 0.9, 0.8], "range_without_RPBE": [1.1, 0.9, 0.8]}}}, "in_rev-vdW-DF2": {"apart": {"cyclo[CCHCH2CHCHCHCHCH]*": "C to 2 Cu; C to 1 Cu (×4)", "cyclo[CCCH2CHCHCHCHCH]*": "C to 3 Cu (×2); C to 1 Cu (×2)", "H*": "H to 3 Cu"}, "along_the_path": {"before": {"eV_against_the_top_on_the_structures_mesh": -1.13, "parting_C15–H16_Å": 1.1, "bonded": "C to 2 Cu; C to 1 Cu (×4)"}, "top": {"eV_against_the_top_on_the_structures_mesh": 0.0, "parting_C15–H16_Å": 1.69, "bonded": "C to 3 Cu; C to 1 Cu (×2); C to 2 Cu; H to 1 Cu"}, "after": {"eV_against_the_top_on_the_structures_mesh": -0.72, "parting_C15–H16_Å": 2.97, "bonded": "C to 3 Cu; C to 1 Cu (×2); C to 2 Cu; H to 3 Cu"}}, "at_the_top": {"bonds_to_the_slab_Å": {"C1–Cu(s)": [2.03, 2.17, 2.25], "C2–Cu(s)": [2.21], "C6–Cu(s)": [2.35], "C15–Cu(s)": [2.07, 2.1], "H16–Cu(s)": [1.59]}, "own_bonds_Å": {"C1–C2": 1.44, "C2–C4": 1.42, "C4–C6": 1.41, "C6–C8": 1.45, "C8–C10": 1.38, "C10–C12": 1.5, "C1–C15": 1.37, "C12–C15": 1.52}, "bader_charge_e": -0.75, "bader_charges_e": {"C1": -0.33, "C2": -0.09, "C4": -0.04, "C6": -0.11, "C8": -0.08, "C10": -0.06, "C12": 0.06, "C15": -0.23}, "work_function_eV": {"clean": 5.02, "with_it": 4.04}, "d_band_centre_of_the_bonded_atoms_when_clean_eV": -2.44, "largest_move_of_a_slab_atom_Å": 0.17, "wavenumbers_cm-1": "1079i 57 73 100 144 149 199 225 259 298 338 406 448 530 563 592 667 686 704 760 783 829 845 890 905 918 968 1024 1105 1154 1223 1237 1271 1340 1374 1407 1411 1425 1446 1483 1513 2902 2988 2990 3016 3028 3039 3055", "structure_Å": "C1 0.00 0.00 1.48; C2 0.90 0.87 2.18; H3 1.85 0.45 2.53; C4 0.67 2.24 2.49; H5 1.57 2.77 2.83; C6 -0.48 3.05 2.38; H7 -0.29 4.10 2.61; C8 -1.90 2.75 2.43; H9 -2.50 3.67 2.45; C10 -2.64 1.60 2.61; H11 -3.72 1.75 2.73; C12 -2.14 0.20 2.81; H13 -2.99 -0.47 3.00; H14 -1.47 0.17 3.70; C15 -1.34 -0.28 1.61; H16 -1.56 -1.92 1.29; Cu(s) 1.48 0.91 0.05; Cu(s) -1.16 0.92 -0.11; Cu(s) 0.36 -1.36 0.02; Cu(s) 0.17 3.19 0.13; Cu(s) -2.37 -1.26 0.10"}}, "run_times": ["a search for a fragment's poses with the learned potential PET-MAD (80 atoms): 1,175 s on 16 vCPUs (Intel Xeon).", "a search for a step's saddles with the learned potential PET-MAD (80 atoms): 589 s on 16 vCPUs (AMD EPYC).", "rev-vdW-DF2 search for a saddle and its ends in our DFT code, with the learned potential PET-MAD choosing the steps (80 atoms): 1,431 s on 16 vCPUs (Intel Xeon).", "rev-vdW-DF2 relaxation of a slab in our DFT code (64 atoms): 33 s on 16 vCPUs (AMD EPYC).", "rev-vdW-DF2 single point on a slab in our DFT code, with a search for lower electronic states, 3 runs (64 to 80 atoms): 61 to 809 s each on 16 vCPUs (AMD EPYC, Intel Xeon).", "r²SCAN+rVV10 single point on a slab in our DFT code, with a search for lower electronic states, 2 runs (64 to 80 atoms): 156 to 511 s each on 16 vCPUs (AMD EPYC, Intel Xeon).", "optB88-vdW single point on a slab in our DFT code, with a search for lower electronic states, 2 runs (64 to 80 atoms): 51 to 57 s each on 16 vCPUs (AMD EPYC).", "RPBE single point on a slab in our DFT code, with a search for lower electronic states, 2 runs (64 to 80 atoms): 42 to 115 s each on 16 vCPUs (AMD EPYC, Intel Xeon).", "searches for saddles and their ends with a learned potential, and not DFT (80 atoms): 6 s on one shared H100.", "rev-vdW-DF2 force constants of an adsorbate by finite differences in our DFT code, 3 runs (80 atoms): 561 to 1,317 s each on 16 vCPUs (AMD EPYC, Intel Xeon)."]}